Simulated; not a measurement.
{"formula": "YRuIn2", "space_group": "Cmcm", "property": "plasma frequency and Fermi velocity", "method": {"name": "r²SCAN", "program": "The DFT code and BoltzTraP2 26.3.1", "known_error": "In our tests on 28 metals, its plasma frequencies missed the measured ones by 13% in the median and were mostly too high, most of all in the magnets Fe and FeSn, at 1.7 and 2.6 times the measured."}, "notes": ["BoltzTraP2 interpolated the bands from 535 irreducible k-points. The sums over the Fermi surface are at 300 K, without spin–orbit coupling. The plasma frequency is Drude's, unscreened. All electrons are taken to have one mean free path λ, which isn't calculated. Correlations that make electrons heavier are left out."], "structure": {"cell": {"a": 4.042, "b": 10.077, "c": 8.545}, "sites": [["Y", "4c", 0, 0.0701, 0.25], ["Ru", "4c", 0, 0.7798, 0.25], ["In", "8f", 0, 0.3538, 0.046]], "relaxed_in": "r²SCAN", "starting_structure": "a calculated one from the Alexandria database"}, "values": {"plasma_frequency_eV": 3.88, "rms_fermi_velocity_1e5_m_per_s": 5.38, "resistivity_times_mean_free_path_1e-16_ohm_m2": 18.0, "lowest_plasma_frequency_eV": 3.35, "highest_plasma_frequency_eV": 4.64, "resistivity_times_mean_free_path_along_best_axis_1e-16_ohm_m2": 12.7, "resistivity_times_mean_free_path_along_worst_axis_1e-16_ohm_m2": 25.0}, "ground_state": {"method": "r²SCAN", "program": "dft", "energy_above_hull_meV_per_atom": 29, "magnetic_order": "none"}, "notes_on_the_results": {"notes": ["The plasma frequency is 4.64 eV along a, 3.52 along c and 3.35 along b, with a root mean square of 3.88. On their own k-mesh, these sums have 0.43 states per eV and atom at the Fermi level.", "The resistivity times λ is 12.7 × 10⁻¹⁶ Ω m² along a, 20.8 along c and 25.0 along b, with a harmonic mean of 18.0."]}, "run_times": {"this_property": ["r²SCAN single point with band energies (8 atoms, 240 k-points, bands at 88 k-points): 19 s on 4 vCPUs (AMD EPYC).", "r²SCAN single point with band energies, 4 runs (8 atoms, 240 k-points): from 10 s (bands at 220 k-points) to 18 s (bands at 320 k-points) on 16 vCPUs (AMD EPYC), summing to 57 s.", "BoltzTraP2, band interpolation and Boltzmann transport, 3 runs (8 atoms, 6 bands): from 4 s (88 irreducible k-points) to 6 s (535 irreducible k-points) on 4 vCPUs (AMD EPYC), summing to 16 s.", "Together these used 18 vCPU-minutes."]}}